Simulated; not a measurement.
{"formula": "ThRu2Si2", "space_group": "I4/mmm", "property": "Mössbauer parameters", "of": {"nucleus": "99Ru"}, "method": {"name": "r²SCAN", "program": "dft", "known_error": "In our tests its isomer shifts missed 11 measured ones by 0.06 mm/s on average, of a range of 1.9."}, "notes": ["The parameters are for atoms at rest. Velocities are for the γ ray of 89.4 keV. The coupling is eQVzz, for the excited level's tabulated quadrupole moment Q of +231 mb (Stone, IAEA, INDC(NDS)-0833, 2021).", "The isomer shift is against Ru metal, from the density at the nucleus by a straight line that is fitted to the measured shifts of 11 sites. Four of those are complex ions, which we calculated in salts of our own choice. We haven't compared this nucleus's calculated couplings with measured ones.", "Spin–orbit coupling is left out, which can move the gradients at and beside Th. In our tests it moved some heavy elements' by next to nothing, and Bi's in Bi₂Se₃ by over half."], "structure": {"cell": {"a": 4.209, "c": 9.744}, "sites": [["Th", "2a", 0, 0, 0], ["Ru", "4d", 0, 0.5, 0.25], ["Si", "4e", 0, 0, 0.3664]], "relaxed_in": "r²SCAN", "starting_structure": "a calculated one from the Materials Project"}, "values": {"sites": {"Ru": {"isomer_shift_mm_per_s": -0.27, "quadrupole_coupling_mm_per_s": 0.19, "Vzz_1e21_V_per_m2": 2.45, "asymmetry": 0, "Vzz_axis": "along c"}}}, "ground_state": {"method": "r²SCAN", "program": "dft", "energy_above_hull_meV_per_atom": 0, "magnetic_order": "none"}, "notes_on_the_results": {"notes": ["By Löwdin's projections, Ru's d orbitals hold 7.50 electrons, and dxy + dx²−y² − (dxz + dyz)/2 − dz² is −0.15, with z along the axis of Vzz. These counts move charge from anions to cations, so they compare only between sites with like neighbours, and to about 0.03 electron. A positive imbalance makes Vzz more positive, but uneven p orbitals, which aren't counted, often outweigh it."]}, "run_times": {"this_property": ["r²SCAN single point with electric field gradients, 2 runs (5 atoms): 10 s (2,025 k-points) and 18 s (4,800 k-points) on 4 vCPUs (AMD EPYC).", "r²SCAN single point (5 atoms, 1,125 k-points): 8 s on 4 vCPUs (AMD EPYC).", "Together these used 2.4 vCPU-minutes."]}}